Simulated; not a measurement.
{"formula": "GaSe", "space_group": "R3m", "property": "orbital make-up of the electronic states", "method": {"name": "r²SCAN+rVV10, with Löwdin's projections of the states", "program": "our DFT code", "known_error": "In our tests on 61 crystals, our DFT code and VASP agreed within 0.05 eV on a centre and 1 point on a share nine times in ten, but another choice of orbitals often changes a share by 10 to 60% of itself, and typically moves a centre by 0.1 eV, or by 0.3 for an early metal's d and 0.7 for a metal's p."}, "notes": ["Our DFT code projects the states on free atoms' orbitals, made orthogonal by Löwdin's method, and our own script averages over energy, so counts and shares are approximate.", "A shell's centre is the mean energy of the middle 80% of its filled states, over all its element's atoms, and its marks are the means around their 10% and 90% points. Its count includes its share of the bonds, so a formally empty shell has one too.", "Energies are from the valence-band top, and states are counted down to −17 eV. A shell may have gaps between its marks, so its centre is a mean and needn't be a level. Weight in a distant band can pull a mark far out, and the centre too.", "The shares of the highest filled and the lowest empty state are means over any states that are degenerate with them. Those within 0.3 eV can differ, since a flatter band nearby can outweigh that state.", "The rest of the states lies in shells that aren't named, such as most elements' outer s, or in no orbital, as between the atoms.", "These states are calculated without spin–orbit coupling, which would split Se 4p.", "The remaining notes are on the crystal's structure and ground state.", "The gap in r²SCAN+rVV10 is typically 20 to 30% too narrow, by our tests."], "values": {"filled_shells": {"Ga 4s": {"electrons_per_atom": 1.1, "centre_eV": -6.9, "lower_mark_eV": -12.1, "upper_mark_eV": -3.1}, "Ga 4p": {"electrons_per_atom": 1.8, "centre_eV": null, "lower_mark_eV": null, "upper_mark_eV": -1.7}, "Se 4p": {"electrons_per_atom": 4.4, "centre_eV": -3.31, "lower_mark_eV": -6.6, "upper_mark_eV": -1.6}}, "shares_within_0.3_eV_of_the_valence_band_top_percent": {"Se 4p": 72, "Ga 4p": 19, "Ga 4s": 6, "the rest": 3}, "shares_within_0.3_eV_of_the_conduction_band_bottom_percent": {"Ga 4p": 37, "Se 4p": 26, "Ga 4s": 22, "the rest": 16}, "shares_of_the_highest_filled_state_percent": {"Se 4p": 75, "Ga 4p": 17, "Ga 4s": 5, "the rest": 3}, "shares_of_the_lowest_empty_state_percent": {"Ga 4s": 38, "Ga 4p": 18, "Se 4p": 17, "the rest": 27}}, "structure": {"cell": {"a": 3.755, "c": 24.095}, "sites": [["Ga", "3a", 0, 0, 0], ["Ga", "3a", 0, 0, 0.1009], ["Se", "3a", 0, 0, 0.2853], ["Se", "3a", 0, 0, 0.4823]], "relaxed_in": "r²SCAN+rVV10", "starting_structure": "a calculated one from the Materials Project"}, "ground_state": {"method": "r²SCAN+rVV10", "program": "our DFT code", "energy_above_hull_meV_per_atom": 0, "magnetic_order": "none"}, "notes_on_the_results": {"notes": ["Part of Ga 4p lies far down, among the s bands, which pull its lower mark down to −13.6 eV, and can pull its centre too, which comes out at −4.99 eV, so neither is given as a value."]}, "run_times": {"this_property": ["Our DFT code, r²SCAN+rVV10 single point with density of states (4 atoms, 8×8×8 k-mesh, 17×17×17 k-mesh for the density of states): 21 s on 16 vCPUs (Intel Xeon)."]}}